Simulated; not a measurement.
{"formula": "YAuZn4", "space_group": "Cmcm", "property": "Bader charges", "method": {"name": "r²SCAN, with Bader's analysis of the density", "program": "our DFT code", "known_error": "In our tests on over 100 crystals, our DFT code's and VASP's mean charges of an element differed by 0.01 e in the median, and by about 0.3 e at most, in perchlorates, where our DFT code's match a calculation with all the electrons."}, "notes": ["Sites are numbered by element in the order of the structure's list, and are given only where an element's atoms differ by 0.05 e or more.", "A Bader charge is not an oxidation state: in a salt it's usually smaller, and in an alloy it also counts how the atoms share the space.", "Our own script averages the atoms' charges, and gives any maximum of the density on a bond between two like atoms of a non-metal or metalloid to those atoms.", "Electrons between the atoms, as in an electride, count as an atom's unless the density has a maximum there.", "The values leave out spin–orbit coupling."], "structure": {"cell": {"a": 4.071, "b": 15.835, "c": 6.628}, "sites": [["Y", "4c", 0, 0.381, 0.25], ["Au", "4c", 0, 0.7361, 0.25], ["Zn", "4a", 0, 0, 0], ["Zn", "4c", 0, 0.5699, 0.25], ["Zn", "8f", 0, 0.1639, 0.0596]], "relaxed_in": "r²SCAN", "starting_structure": "a calculated one from the Alexandria database"}, "values": {"mean_charges_e": {"Y": 1.68, "Au": -1.17, "Zn": -0.13}, "charges_of_unlike_sites_e": {"Zn1": -0.36, "Zn2": -0.15, "Zn3": 0.0}, "mean_basin_volumes_Å3": {"Y": 16.0, "Au": 23.8, "Zn": 16.8}}, "ground_state": {"method": "r²SCAN", "program": "our DFT code", "energy_above_hull_meV_per_atom": 92, "magnetic_order": "none"}, "run_times": {"this_property": ["Our DFT code, r²SCAN single point with Bader charges (12 atoms, 480 k-points): 9 s on 16 vCPUs (AMD EPYC)."]}}